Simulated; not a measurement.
{"formula": "Cs2KTlCl4", "space_group": "P2/m", "property": "effective masses", "method": {"name": "r²SCAN+rVV10 without spin–orbit coupling or phonons, as the bare bands' conductivity masses, averaged over each edge's carriers at 300 K", "program": "The DFT code and BoltzTraP2 26.3.1", "known_error": "Without spin–orbit coupling, masses in compounds of Tl, Pb, Bi, Po or At can be far off, and in our tests on two lead chalcogenides were about four times the measured ones or more."}, "notes": ["A carrier's mass is the harmonic mean over directions.", "The distance to the next band is the least at one k-point, among the states within 0.1 eV of the edge.", "Spin–orbit coupling on its heavy atoms can change the masses markedly.", "Coordinates of k are in the reciprocal axes of the conventional cell.", "The remaining notes are on the crystal's structure and ground state.", "Without spin–orbit coupling, the gap in r²SCAN+rVV10 of a halide of Tl or Pb is typically about 10% too narrow.", "With spin–orbit coupling a gap in r²SCAN+rVV10 is usually too narrow, so it needn't be nearer the real one than the gap without."], "structure": {"cell": {"a": 8.077, "b": 4.647, "c": 8.118, "beta": 109.18}, "sites": [["Cs", "1a", 0, 0, 0], ["Cs", "1e", 0.5, 0.5, 0], ["K", "1f", 0, 0.5, 0.5], ["Tl", "1g", 0.5, 0, 0.5], ["Cl", "2m", 0.2368, 0, 0.7225], ["Cl", "2n", 0.2536, 0.5, 0.2751]], "relaxed_in": "r²SCAN+rVV10", "starting_structure": "a calculated one from the Alexandria database"}, "values": {"electron_mass_mₑ": 0.7, "electron_masses_by_direction_mₑ": {"along b": 0.5, "at 8° from [101]": 0.64, "at 8° from [10−1]": 1.4}, "electron_density_of_states_mass_mₑ": 0.72, "effective_density_of_conduction_states_at_300_K_per_cm3": 1.5e+19, "conduction_bottom_at": "zone-boundary point k = (0, 0, 0.5)", "distance_to_the_next_conduction_band_eV": 0.79, "hole_mass_mₑ": 2.2, "hole_masses_by_direction_mₑ": {"at 8° from the normal to the bc plane": 1.9, "along b": 2.2, "at 8° from c": 2.6}, "hole_density_of_states_mass_mₑ": 2.4, "effective_density_of_valence_states_at_300_K_per_cm3": 9.1e+19, "valence_top_at": "zone-boundary point k = (0, 0.5, 0.5)", "distance_to_the_next_valence_band_eV": 0.96}, "ground_state": {"method": "r²SCAN+rVV10", "program": "dft", "energy_above_hull_meV_per_atom": 39, "magnetic_order": "none"}, "run_times": {"this_property": ["r²SCAN+rVV10 single point with band energies, 5 runs (8 atoms, 32 k-points): from 4 s (bands at 63 k-points) to 17 s (bands at 320 k-points) on 16 vCPUs, summing to 37 s.", "BoltzTraP2, band interpolation and Boltzmann transport (8 atoms, 2 bands, 582 irreducible k-points): 5 s on 4 vCPUs (Intel Xeon).", "Together these used 10 vCPU-minutes."]}}